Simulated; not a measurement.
{"formula": "TlRe3Se4Cl2", "space_group": "P-1", "property": "relaxed structure and formation energy", "method": {"name": "r²SCAN+rVV10", "program": "our DFT code"}, "notes": ["A learned potential took the relaxation's first steps, and DFT finished it. No distortion of lower symmetry was looked for, except any that an order of spins or orbitals brings, so the crystal may be unstable against one.", "The values with spin–orbit coupling rest on a further run, with no atom moved. All the others leave it out. In our tests on six compounds, our DFT code and VASP differed by 0.01 eV per atom on average in the coupling's effect on the formation energy.", "The hull is built from a list of measured and predicted phases of these elements, in the same method. Most of those were relaxed by a learned potential and then loosely by DFT, which in a few left the potential's cell as it was.", "In our tests the cohesive energies of 22 transition metals missed by 0.4 eV per atom on average, and a compound carries its elements' errors in proportion.", "Without spin–orbit coupling, which lowers free atoms of Tl, Pb, Bi and Po, the cohesive energy is too high.", "A label such as Re1 counts that element's sites, in the structure's order.", "The formation energy is relative to hcp Tl, hcp Re, trigonal Se and Cl₂ molecules.", "Our list of phases has no other structure of this formula, so none was compared.", "The gap in r²SCAN+rVV10 is typically 20 to 30% too narrow, by our tests."], "values": {"formation_energy_eV_per_atom": -0.726, "energy_above_hull_meV_per_atom": 0, "cohesive_energy_eV_per_atom": 4.7, "band_gap_eV": 1.7, "gap_is_direct": false, "least_direct_gap_eV": 1.81, "density_g_per_cm3": 8.09, "volume_Å3_per_atom": 23.6, "magnetic_order": "none", "formation_energy_with_spin_orbit_eV_per_atom": -0.684, "band_gap_with_spin_orbit_eV": 1.61, "least_direct_gap_with_spin_orbit_eV": 1.7, "dimensions_of_bonding": 3, "is_polar": false, "nearest_neighbours_Å": {"Re–Cl": 2.42, "Re–Se": 2.51, "Tl–Cl": 3.07}, "neighbours": {"Tl": "4 Cl at 3.07 to 3.33 Å and 1 Se at 3.40 Å [2 more Se at 3.71 Å]", "Re1": "5 Se at 2.51 to 2.62 Å and 4 Re (1 at 2.60 and 3 at 2.61 Å)", "Re2 and Re3": "1 Cl at 2.42 to 2.43 Å, 4 Se at 2.51 to 2.54 Å and 4 Re at 2.60 to 2.65 Å", "Se1": "4 Re (2 at 2.52, 1 at 2.60 and 1 at 2.62 Å)", "Se2": "3 Re (1 at 2.52 and 2 at 2.53 Å) and 1 Tl at 3.40 Å", "Se3 and Se4": "3 Re at 2.51 to 2.54 Å", "Cl1 and Cl2": "1 Re at 2.42 to 2.43 Å and 2 Tl at 3.07 to 3.33 Å"}, "shortest_distances_of_other_pairs_Å": {"Tl–Tl": 3.87}, "lowest_mixture_of_other_formulas": [{"formula": "TlRe6Se8Cl3", "space_group": "P-1", "share_of_atoms": 0.675, "formation_energy_eV_per_atom": -0.669, "structure_is_from": "the Materials Project"}, {"formula": "Tl5Re6Se8Cl7", "space_group": "R3c", "share_of_atoms": 0.325, "formation_energy_eV_per_atom": -0.84, "structure_is_from": "the Materials Project"}], "energy_above_that_mixture_meV_per_atom": -2}, "structure": {"cell": {"a": 6.592, "b": 8.764, "c": 8.842, "alpha": 84.94, "beta": 82.5, "gamma": 68.87}, "sites": [["Tl", "2i", 0.2012, 0.1311, 0.4672], ["Re", "2i", 0.2757, 0.4204, 0.0244], ["Re", "2i", 0.3221, 0.6839, 0.1047], ["Re", "2i", 0.4068, 0.6032, 0.8158], ["Se", "2i", 0.0209, 0.7152, 0.942], ["Se", "2i", 0.2002, 0.4967, 0.3006], ["Se", "2i", 0.3628, 0.3423, 0.7505], ["Se", "2i", 0.4557, 0.8555, 0.8978], ["Cl", "2i", 0.0848, 0.9218, 0.2414], ["Cl", "2i", 0.2872, 0.7412, 0.5758]], "relaxed_in": "r²SCAN+rVV10", "before_relaxation": {"source": "a calculated one from the Materials Project", "space_group": "P-1", "cell": {"a": 6.686, "b": 9.112, "c": 9.164, "alpha": 85.23, "beta": 82.56, "gamma": 69.44}, "sites": [["Tl", "2i", 0.1788, 0.1404, 0.4692], ["Re", "2i", 0.2728, 0.4239, 0.0221], ["Re", "2i", 0.3256, 0.6784, 0.1043], ["Re", "2i", 0.4085, 0.6024, 0.8208], ["Se", "2i", 0.0254, 0.7101, 0.945], ["Se", "2i", 0.2021, 0.4952, 0.2914], ["Se", "2i", 0.3603, 0.3518, 0.7544], ["Se", "2i", 0.4643, 0.8429, 0.9056], ["Cl", "2i", 0.0974, 0.9106, 0.239], ["Cl", "2i", 0.2952, 0.739, 0.587]]}}, "notes_on_the_results": {"notes": ["Through its 1 Se and 4 Cl, Tl shares a face with 1 Tl, and corners with 7 Re. Through its 5 Se, Re1 shares edges with 5 Re, and corners with 1 Tl and 2 Re (Re–Se–Re 128 to 130°). Through their 4 Se and 1 Cl, Re2 and Re3 each share edges with 4 Re, and corners with 3 Tl and 1 Re (Re–Se–Re 128 to 130°).", "No moments survive from a start with parallel spins.", "The band gap is indirect, from a point near k = (0.14, 0.27, 0.14) to the zone-boundary point k = (0.5, 0.5, 0). The least direct gap lies at the zone-boundary point k = (0.5, 0.5, 0.5). Here k is in the reciprocal axes of the conventional cell."], "on_the_method": {"known_error": "On compounds with a large volume per atom in our tests, it missed measured formation enthalpies by 0.06 eV per atom and volumes by 1.7% on average. Its competing phases and elements may have used any of our builds. Put on one zero, their energies agreed within 0.13 meV per atom in nine of ten, but about one magnetic run in fifty ended in another state."}}, "run_times": {"relaxation_and_ground_state": ["The learned potential PET-MAD, first guess at the structure, which DFT may not use (20 atoms): 12 s on 4 vCPUs (Intel Xeon).", "Our DFT code, r²SCAN+rVV10 single point (20 atoms, 30 k-points, spin-polarised): 18 s on 16 vCPUs (AMD EPYC).", "Our DFT code, r²SCAN+rVV10 single point (20 atoms, 18 k-points): 18 s on 4 vCPUs (AMD EPYC).", "Our DFT code, r²SCAN+rVV10 relaxation, 2 runs (20 atoms): 25 s (90 k-points, 2 steps) and 27 s (30 k-points, 8 steps) on 16 vCPUs (AMD EPYC).", "Our DFT code, r²SCAN+rVV10 single point with band energies, 3 runs (20 atoms, 24 k-points): from 9 s (bands at 15 k-points) to 30 s (bands at 118 k-points) on 16 vCPUs (AMD EPYC), summing to 57 s.", "Our DFT code, r²SCAN+rVV10+SOC single point with band energies (20 atoms, 18 k-points, bands at 14 k-points): 29 s on 16 vCPUs (AMD EPYC).", "Together these used 44 vCPU-minutes."]}}